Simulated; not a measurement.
{"formula": "FrLiS", "space_group": "P4/nmm", "property": "refractive index and optical absorption", "method": {"name": "r²SCAN+rVV10 by independent particles, moved to HSE06's gap, without excitons, local fields, phonons or spin–orbit coupling", "program": "dft", "known_error": "In our tests on 54 crystals with direct gaps over 1.2 eV, it missed the refractive index measured below the gap by 3% on average, while Abbe numbers were about a quarter too high, and absorption near the edge was often only half the measured."}, "notes": ["The onsets share the error of HSE06's gap. In our tests on 150 semiconductors to which it gave 1 to 4 eV, HSE06 missed the measured gap by 0.3 eV on average, and was up to about 1 eV too narrow in ionic ones.", "The remaining notes are on the crystal's structure and ground state.", "Nearly all the compounds of Fr from which the hull is built are copies of like elements' compounds, so a missing competing phase is likelier than usual.", "The gap in r²SCAN+rVV10 is typically 20 to 30% too narrow, by our tests."], "caution": "Some of these results are doubtful; see the notes after them.", "values": {"refractive_index_at_long_wavelengths": 2.08, "electronic_permittivity": 4.34, "refractive_index_at_589_nm": 2.17, "refractive_index_at_589_nm_by_polarisation": {"across c": 2.18, "along c": 2.17}, "birefringence_at_long_wavelengths": 0.006, "birefringence_at_589_nm": 0.009, "abbe_number": 15, "onset_of_direct_absorption_at_1_per_μm_eV": 3.29, "onset_above_band_gap_eV": 0.05, "onset_of_direct_absorption_at_10_per_μm_eV": 3.99, "direct_absorption_at_589_nm_per_μm": 0, "efficiency_of_an_ideal_solar_cell_0.5_μm_thick_by_direct_absorption_percent": 2.3}, "structure": {"origin_choice": 2, "cell": {"a": 4.443, "c": 8.149}, "sites": [["Fr", "2c", 0.25, 0.25, 0.3374], ["Li", "2a", 0.75, 0.25, 0], ["S", "2c", 0.25, 0.25, 0.8484]], "relaxed_in": "r²SCAN+rVV10", "starting_structure": "a guess, made by putting other elements into another crystal's structure, with its cell estimated from like compounds, by learned potentials and a fit to DFT's volumes"}, "ground_state": {"method": "r²SCAN+rVV10", "program": "dft", "energy_above_hull_meV_per_atom": 0, "magnetic_order": "none"}, "notes_on_the_results": {"notes": ["Every transition is moved up by 0.37 eV, which makes the least direct gap 3.26 eV, as in HSE06. That is also its band gap, to within 0.02 eV.", "The transition across r²SCAN+rVV10's least direct gap, at Γ, is allowed: its Kane energy 2|p|²/m is 4.30 eV, as a mean over polarisations (6.4 across c and 0.00 along c). That is summed over the 2 transitions within about 0.03 eV of the lowest.", "Some polarisation reaches 1 per μm at 3.27 eV, and at 3.59 eV all of them do, a spread of 0.32 eV. By axis, it is first reached at 3.27 eV across c and 3.59 eV along c.", "Up to 10 eV, the mean ε₂, smoothed by 0.1 eV, has peaks of 4.4 at 4.9 eV, 8.1 at 5.9 eV and 4.3 at 7.8 eV.", "Spin–orbit coupling, which is left out, narrows the least direct gap by 0.10 eV, and may move the onsets by as much."]}, "run_times": {"this_property": ["HSE06 single point with band energies (6 atoms, 75 k-points, bands at 5 k-points): 13 s on 16 vCPUs (Intel Xeon).", "r²SCAN+rVV10 single point with independent-particle optics, 2 runs (6 atoms, 100 k-points): 14 s (1 k-point for the optics, 14 empty bands) and 95 s (30 empty bands, k·p interpolation between the k-points) on 4 vCPUs (Intel Xeon).", "Together these used 11 vCPU-minutes."]}}